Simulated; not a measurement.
{"formula": "MgZnTe2", "space_group": "Pmn2_1", "property": "Pockels effect", "method": {"name": "r²SCAN perturbation theory for χ⁽²⁾, the Raman tensors and the Born charges, and r²SCAN+rVV10 finite displacements for the vibrations at Γ, in a clamped cell at 0 K and at low optical frequency", "program": "The DFT code, with our own scripts for combining those by Veithen, Gonze and Ghosez's formula", "known_error": "In our tests on ten bulk crystals with gaps over 1.5 eV in r²SCAN, a main entry was typically 16% from the measured one and 0.6 to 1.3 times it, but three or four times off against films of AlN and GaN, and other entries were rougher."}, "notes": ["r is in Voigt's notation, with x, y and z along a, b and c. Symmetry gives the entries that aren't listed, and all change sign in the inverted crystal.", "Each largest value is over all polarisations of the light and directions of the field. The field's sense, which isn't given, is the one that makes r positive, and its parts' signs follow that.", "A field E changes the refractive index n by −n³rE/2.", "The values leave out spin–orbit coupling.", "The remaining notes are on the crystal's structure and ground state.", "The gap in r²SCAN+rVV10 is typically 20 to 30% too narrow, by our tests.", "With spin–orbit coupling a gap in r²SCAN+rVV10 is usually too narrow, so it needn't be nearer the real one than the gap without."], "values": {"largest_r_pm_per_V": 3.28, "largest_n3r_pm_per_V": 51.8, "largest_n3r_over_the_permittivity_along_the_field_pm_per_V": 5.92, "of_the_largest_r": {"light_polarised": "at θ = 57° from z and φ = 0° from x", "field": "at θ = 51° from z and φ = 0° from x", "electrons_part_pm_per_V": 3.24, "ions_part_pm_per_V": 0.05, "clamped_permittivity_along_the_field": 8.76, "vibrations_that_give_most": [{"frequency_cm-1": 250, "part_pm_per_V": -0.15, "kinetic_energy": "84% on Mg and 16% on Te"}, {"frequency_cm-1": 71, "part_pm_per_V": 0.1, "kinetic_energy": "67% on Te and 26% on Zn"}, {"frequency_cm-1": 167, "part_pm_per_V": 0.06, "kinetic_energy": "64% on Zn and 36% on Te"}]}, "r_pm_per_V": {"r13": 2.95, "r51": 2.76, "r23": -2.59, "r42": -2.52, "r33": 0.1}, "electrons_parts_pm_per_V": {"r13": 2.76, "r51": 2.81, "r23": -2.57, "r42": -2.55, "r33": 0.13}, "ions_parts_pm_per_V": {"r13": 0.2, "r51": -0.05, "r23": -0.02, "r42": 0.02, "r33": -0.02}, "refractive_indices_for_light_polarised": {"along a": 2.515, "along b": 2.481, "along c": 2.492}}, "structure": {"cell": {"a": 4.408, "b": 8.892, "c": 6.26}, "sites": [["Mg", "2a", 0, 0.1315, 0], ["Zn", "2a", 0, 0.6169, 0.0024], ["Te", "2a", 0, 0.3843, 0.2641], ["Te", "2a", 0, 0.8656, 0.2341]], "relaxed_in": "r²SCAN+rVV10", "starting_structure": "a calculated one from the Alexandria database"}, "ground_state": {"method": "r²SCAN+rVV10", "program": "dft", "energy_above_hull_meV_per_atom": 15, "magnetic_order": "none"}, "notes_on_the_results": {"notes": ["The electrons' response keeps r²SCAN's own gap, which is about 2.4 eV on its k-mesh, though a mesh can miss the band edges. The cell is clamped, as above its acoustic resonances, so the part that a piezoelectric strain adds is left out.", "The product n³r is largest for about the same light and field as r.", "The ratio of n³r to the clamped permittivity along the field is largest for about the same light and field as r."]}, "run_times": {"this_property": ["r²SCAN DFPT Raman tensors and χ⁽²⁾ with their ground state (8 atoms, 60 k-points, 350-point k-mesh for the density and further k-points of its own for the field's response): 13 min on 16 vCPUs (Intel Xeon).", "r²SCAN+rVV10 finite-difference Γ-point phonons with their ground state (8 atoms, 72 k-points): 51 s on 16 vCPUs (AMD EPYC).", "r²SCAN DFPT permittivity and Born charges with their ground state (8 atoms, 72 k-points, 192-point k-mesh for the density and further k-points of its own for the field's response): 47 s on 16 vCPUs (AMD EPYC).", "Together these used 4.0 vCPU-hours."]}}